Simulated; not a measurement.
{"material": "amorphous SiO₂/largely crystalline HfO₂ with an oxide layer of 50% Be and 50% Tm", "family": "dipole layers between amorphous silica and largely crystalline hafnia", "design": {"dopant": "Be", "codopant": "Tm", "share": 50}, "added_cations_1e14_per_cm2": {"Be": 3.63, "Tm": 3.63}, "method": "Learned potentials made this structure. NEP89 quenched the two films, and PET-MAD relaxed them, and then, with every mass set to 25 u, melted the middle of the stack at 5000 K, held it at 3200 K for 4.5 ps, cooled it to 1400 K in 9 ps and then to 100 K, and relaxed it. r²SCAN in our DFT code at 500 eV (PAW, Γ point, dipole correction) then relaxed it for up to 12 steps, towards 0.12 eV/Å. Atoms tagged 0 stayed where the potentials put them, and those tagged 2 moved as one body. The undoped stacks' and crystalline oxides' values were calculated beforehand in our DFT code, with the same PAW files. A threshold shift is the vacuum step of a blank, which is the same stack with a layer of HfO₂, less this stack's. The learned potential is poor for open 4f shells, so it melted Lu in place of Tm, and only the DFT relaxation tells the two apart. There Tm is trivalent, with its 4f electrons held in the core, so their levels are left out of the gap.", "check_against_measurements": "This method missed its check: for six elements, differences between mean shifts were 0.32 V off, where 0.25 was allowed and predicting no change gives 0.44. That supports a large change's direction, and not its size. The other quantities are unchecked. No measured shift was compared for Be. No measured shift was compared for Tm.", "limits": "There is no silicon channel, gate metal or fixed charge, and the layer was put at the interface by hand. The potentials have no explicit long-range electrostatics. PET-MAD's energies favour large dipoles more than r²SCAN's do, so it probably exaggerates differences between layers. The slab's free faces can set its gap. The melt's height is fixed by an assumed volume for each oxide, which the added thickness mostly repeats.", "note": "This is one small glass. Its step scatters from glass to glass by 0.6 to 1.2 V, depending on the layer, so only the mean of many is a prediction. A state's shares are as our DFT code divides it among the atoms, and another division would give other shares.", "caution": "Some of these results are doubtful; see the notes after them.", "zero_of_the_shifts": "The blank only adds HfO₂ to HfO₂, which should shift nothing, yet its vacuum step lies 0.26 ± 0.05 V from that of the stack with no layer, for an unknown cause. So the zero of these shifts is unsure by about that much, and those from the blank were mostly more negative than the measured ones. This layer's mean shift is negative from the blank and positive from the stack with no layer, so the calculation doesn't show which way it moves a threshold.", "threshold_shift_of_all_cells_V": {"mean": -0.06, "standard_error": 0.083, "cells": 127, "mean_from_the_stack_with_no_layer": 0.203}, "r2SCAN": {"vacuum_step_hafnia_less_silica_eV": -0.576, "slab_gap_eV": 4.203, "highest_filled_state_shares": {"O": 0.95, "Si": 0.0, "Hf": 0.04, "Be": 0.0, "Tm": 0.0}, "lowest_empty_state_shares": {"O": 0.4, "Si": 0.01, "Hf": 0.57, "Be": 0.0, "Tm": 0.02}, "threshold_shift_V": -0.974, "largest_force_left_eV_per_angstrom": 0.083, "dopants": {"Be": {"effective_coordination_number": 3.27, "oxygen_bond_angstrom": 1.603, "share_of_its_oxygens_on_Si": 0.58, "share_of_its_oxygens_on_Hf": 0.58}, "Tm": {"effective_coordination_number": 5.16, "oxygen_bond_angstrom": 2.178, "share_of_its_oxygens_on_Si": 0.35, "share_of_its_oxygens_on_Hf": 0.76}}, "Si_O_Si_bridges": 41, "oxygens_on_one_Si": 15, "O_O_bonds": 0}, "structure_from_the_learned_potentials": {"cell_angstrom": [10.5, 10.5, 29.0], "elements": "O O Si O O O O O O O Si O O O Si Si O O Si Si O O Si Si O O Si O Si Si O Si Si Si Si Si O Si Si O Si O Si O O O O O Si O O O O O O Si O O O O O O O Si O O Si O O O O O Hf O O Hf O O O O O Hf Hf Hf O Hf O O O O Hf O O O Hf O O Hf Hf O O O O O O O Hf O O O Hf Hf Hf O O O O O O O O Hf O O O Hf Hf Hf O Hf O Hf O O Hf O O O O Hf Hf Hf O O O O O Be Tm O Tm O Be Be O O Tm Tm O Be O O", "tags": "010111010010110100001001011111000111000000000101000011110111110111111000211212212211112222212211112211211212211121122121221121121222211211221221111111111111111111", "positions_angstrom": [[8.918, 8.432, 8.672], [0.215, 2.818, 16.735], [9.775, 1.052, 7.439], [7.799, 10.189, 10.332], [0.716, 0.28, 11.356], [5.548, 0.645, 11.383], [4.837, 8.443, 8.27], [0.702, 6.008, 14.0], [6.283, 1.078, 8.886], [0.777, 1.049, 6.851], [6.523, 7.887, 12.43], [5.702, 6.305, 5.842], [3.45, 10.282, 12.904], [4.864, 6.554, 10.242], [7.134, 6.383, 6.714], [0.006, 9.628, 12.258], [3.78, 4.45, 5.587], [2.109, 9.531, 5.726], [1.842, 8.138, 6.568], [5.511, 2.351, 8.24], [7.142, 8.375, 13.805], [2.535, 3.349, 7.541], [4.111, 5.93, 6.238], [8.766, 3.365, 10.696], [6.579, 3.515, 8.018], [1.492, 0.49, 15.345], [0.462, 1.43, 10.25], [6.226, 4.334, 11.265], [1.538, 6.985, 12.983], [8.458, 8.741, 10.208], [4.159, 5.885, 7.862], [8.142, 3.76, 7.74], [2.794, 3.078, 9.11], [9.348, 2.831, 15.904], [2.302, 4.723, 11.539], [7.111, 4.87, 15.599], [8.94, 2.442, 7.139], [2.239, 0.499, 6.424], [9.228, 8.556, 7.082], [8.087, 7.658, 6.312], [5.133, 6.892, 8.705], [8.111, 5.044, 6.715], [3.501, 2.99, 6.276], [4.367, 2.756, 9.309], [4.866, 2.257, 6.766], [10.229, 2.71, 10.902], [2.849, 6.98, 5.919], [8.667, 4.401, 11.967], [3.508, 9.333, 8.6], [3.264, 0.193, 7.706], [6.653, 6.576, 8.256], [2.259, 8.384, 8.137], [9.733, 8.708, 11.178], [1.565, 6.19, 11.587], [1.743, 3.628, 12.553], [4.375, 10.058, 11.589], [0.204, 7.961, 6.624], [2.345, 4.353, 9.972], [7.671, 2.187, 10.896], [6.067, 6.311, 12.595], [7.358, 7.824, 11.017], [9.815, 3.436, 14.454], [8.663, 4.085, 9.251], [6.817, 0.929, 10.403], [3.604, 9.732, 10.186], [7.96, 3.593, 16.321], [5.168, 5.495, 11.425], [1.898, 1.832, 9.64], [8.425, 5.12, 19.876], [9.102, 10.183, 6.83], [2.8, 1.732, 5.494], [9.939, 0.973, 9.059], [10.316, 8.065, 23.08], [4.883, 8.421, 19.254], [0.135, 0.141, 17.62], [6.816, 2.817, 23.082], [2.725, 3.192, 18.568], [1.569, 4.111, 23.454], [3.316, 1.342, 21.692], [5.31, 1.3, 15.563], [10.314, 9.317, 21.496], [3.316, 2.816, 23.08], [3.56, 0.42, 15.43], [10.477, 9.535, 19.312], [8.604, 10.17, 19.791], [8.592, 6.236, 18.295], [8.566, 1.672, 23.506], [3.316, 6.593, 21.694], [6.817, 6.592, 21.694], [8.564, 9.36, 23.454], [8.566, 5.48, 21.981], [8.686, 1.333, 15.834], [10.317, 6.595, 21.69], [1.565, 1.67, 23.504], [1.677, 1.638, 17.688], [7.614, 2.171, 18.736], [5.555, 4.608, 15.763], [6.727, 1.664, 16.984], [3.316, 8.066, 23.081], [5.066, 1.67, 23.506], [1.611, 0.403, 19.741], [3.809, 5.001, 12.07], [10.316, 1.343, 21.694], [2.804, 2.489, 16.018], [6.843, 5.188, 17.989], [5.067, 6.92, 23.506], [3.409, 6.963, 15.667], [6.815, 9.316, 21.497], [10.315, 4.067, 21.5], [7.974, 6.252, 15.974], [6.712, 9.56, 19.303], [10.117, 10.395, 15.512], [6.817, 8.065, 23.081], [3.97, 9.019, 15.069], [9.231, 8.695, 15.956], [5.062, 4.111, 23.455], [8.563, 4.112, 23.456], [1.889, 5.36, 19.844], [6.816, 1.343, 21.694], [5.39, 2.914, 17.871], [8.568, 6.92, 23.506], [5.066, 0.23, 21.981], [6.721, 10.187, 17.348], [9.777, 10.288, 13.529], [3.316, 4.066, 21.496], [3.925, 3.932, 16.891], [6.724, 3.783, 19.403], [1.565, 0.23, 21.979], [4.879, 4.908, 19.82], [5.066, 5.48, 21.982], [5.065, 9.36, 23.454], [8.565, 0.231, 21.981], [6.816, 4.065, 21.498], [7.512, 4.612, 14.005], [3.412, 9.773, 19.354], [1.564, 9.361, 23.452], [3.212, 0.229, 17.487], [1.931, 8.384, 19.113], [3.316, 9.315, 21.497], [10.316, 2.816, 23.082], [1.408, 6.587, 18.38], [1.565, 5.481, 21.982], [1.565, 6.92, 23.506], [2.999, 5.016, 15.277], [10.043, 7.621, 18.88], [1.611, 7.484, 16.407], [10.325, 5.648, 17.321], [3.719, 8.798, 13.528], [5.268, 6.578, 18.432], [5.065, 8.656, 12.193], [10.182, 6.863, 15.605], [3.351, 5.87, 17.614], [7.13, 4.852, 12.418], [3.111, 4.262, 19.856], [5.136, 0.305, 19.861], [7.284, 7.793, 18.372], [6.984, 8.4, 15.933], [1.525, 3.746, 14.558], [3.031, 7.317, 13.591], [8.862, 4.092, 13.458], [0.954, 8.49, 12.951], [5.248, 7.279, 16.403]]}, "structure_after_r2SCAN": {"cell_angstrom": [10.5, 10.5, 29.0], "elements": "O O Si O O O O O O O Si O O O Si Si O O Si Si O O Si Si O O Si O Si Si O Si Si Si Si Si O Si Si O Si O Si O O O O O Si O O O O O O Si O O O O O O O Si O O Si O O O O O Hf O O Hf O O O O O Hf Hf Hf O Hf O O O O Hf O O O Hf O O Hf Hf O O O O O O O Hf O O O Hf Hf Hf O O O O O O O O Hf O O O Hf Hf Hf O Hf O Hf O O Hf O O O O Hf Hf Hf O O O O O Be Tm O Tm O Be Be O O Tm Tm O Be O O", "tags": "010111010010110100001001011111000111000000000101000011110111110111111000211212212211112222212211112211211212211121122121221121121222211211221221111111111111111111", "positions_angstrom": [[8.918, 8.432, 8.672], [0.4, 2.952, 16.555], [9.775, 1.052, 7.439], [7.814, 10.212, 10.361], [0.774, 0.201, 11.259], [5.554, 0.769, 11.348], [4.837, 8.443, 8.27], [0.881, 6.001, 13.85], [6.283, 1.078, 8.886], [0.777, 1.049, 6.851], [6.523, 7.986, 12.361], [5.702, 6.305, 5.842], [3.474, 10.424, 12.845], [4.862, 6.596, 10.247], [7.134, 6.383, 6.714], [0.001, 9.632, 12.206], [3.78, 4.45, 5.587], [2.109, 9.531, 5.726], [1.842, 8.138, 6.568], [5.511, 2.351, 8.24], [7.274, 8.543, 13.63], [2.535, 3.349, 7.541], [4.111, 5.93, 6.238], [8.807, 3.376, 10.692], [6.579, 3.515, 8.018], [1.635, 0.663, 15.046], [0.481, 1.41, 10.236], [6.291, 4.47, 11.313], [1.644, 7.047, 12.857], [8.446, 8.75, 10.195], [4.159, 5.885, 7.862], [8.142, 3.76, 7.74], [2.794, 3.078, 9.11], [9.512, 2.965, 15.756], [2.332, 4.794, 11.434], [7.258, 5.078, 15.648], [8.94, 2.442, 7.139], [2.239, 0.499, 6.424], [9.228, 8.556, 7.082], [8.087, 7.658, 6.312], [5.133, 6.892, 8.705], [8.111, 5.044, 6.715], [3.501, 2.99, 6.276], [4.367, 2.756, 9.309], [4.866, 2.257, 6.766], [10.241, 2.673, 10.905], [2.849, 6.98, 5.919], [8.738, 4.457, 11.914], [3.508, 9.333, 8.6], [3.264, 0.193, 7.706], [6.653, 6.576, 8.256], [2.259, 8.384, 8.137], [9.711, 8.673, 11.173], [1.669, 6.306, 11.433], [1.73, 3.686, 12.398], [4.386, 10.188, 11.531], [0.204, 7.961, 6.624], [2.357, 4.408, 9.877], [7.678, 2.237, 10.888], [5.955, 6.481, 12.654], [7.315, 7.823, 10.929], [9.956, 3.543, 14.304], [8.663, 4.085, 9.251], [6.849, 0.971, 10.395], [3.605, 9.785, 10.162], [8.137, 3.716, 16.165], [5.189, 5.588, 11.476], [1.91, 1.838, 9.638], [8.56, 5.293, 19.604], [9.102, 10.183, 6.83], [2.8, 1.732, 5.494], [9.939, 0.973, 9.059], [10.513, 8.238, 22.833], [5.072, 8.588, 19.01], [0.333, 0.303, 17.407], [7.013, 2.99, 22.835], [2.916, 3.354, 18.396], [1.766, 4.284, 23.207], [3.513, 1.515, 21.445], [5.457, 1.434, 15.333], [10.511, 9.49, 21.249], [3.513, 2.989, 22.833], [3.692, 0.552, 15.199], [10.672, 9.697, 19.09], [8.802, 10.336, 19.556], [8.82, 6.433, 18.058], [8.763, 1.844, 23.259], [3.513, 6.766, 21.447], [7.014, 6.765, 21.447], [8.761, 9.533, 23.207], [8.763, 5.653, 21.734], [8.846, 1.471, 15.672], [10.514, 6.768, 21.443], [1.762, 1.842, 23.257], [1.869, 1.788, 17.553], [7.784, 2.298, 18.51], [5.691, 4.744, 15.585], [6.876, 1.812, 16.74], [3.513, 8.239, 22.834], [5.263, 1.843, 23.259], [1.807, 0.586, 19.511], [3.825, 5.002, 12.027], [10.512, 1.516, 21.446], [2.986, 2.598, 15.862], [7.07, 5.311, 17.617], [5.264, 7.093, 23.259], [3.626, 7.057, 15.47], [7.012, 9.488, 21.25], [10.512, 4.24, 21.253], [8.211, 6.465, 15.841], [6.911, 9.736, 19.077], [10.286, 10.569, 15.346], [7.014, 8.238, 22.834], [4.124, 9.127, 14.936], [9.424, 8.866, 15.793], [5.259, 4.284, 23.208], [8.76, 4.285, 23.209], [2.088, 5.536, 19.605], [7.013, 1.516, 21.447], [5.572, 3.062, 17.664], [8.765, 7.092, 23.259], [5.263, 0.403, 21.734], [6.896, 10.347, 17.133], [9.785, 10.42, 13.392], [3.513, 4.239, 21.249], [4.092, 4.066, 16.7], [6.928, 3.926, 19.149], [1.762, 0.403, 21.732], [5.104, 5.065, 19.56], [5.263, 5.653, 21.735], [5.262, 9.533, 23.207], [8.762, 0.404, 21.734], [7.013, 4.238, 21.251], [7.68, 4.86, 13.98], [3.609, 9.926, 19.117], [1.761, 9.534, 23.205], [3.354, 0.36, 17.262], [2.111, 8.559, 18.898], [3.513, 9.488, 21.25], [10.513, 2.989, 22.835], [1.615, 6.766, 18.145], [1.762, 5.654, 21.735], [1.762, 7.093, 23.259], [3.147, 5.118, 15.095], [10.242, 7.791, 18.649], [1.826, 7.627, 16.18], [10.546, 5.808, 17.108], [3.831, 8.917, 13.419], [5.487, 6.743, 18.208], [5.096, 8.811, 12.142], [10.389, 7.039, 15.376], [3.552, 6.047, 17.406], [7.236, 4.891, 12.436], [3.286, 4.425, 19.632], [5.328, 0.474, 19.617], [7.468, 7.951, 18.176], [7.189, 8.581, 15.76], [1.666, 3.798, 14.433], [3.127, 7.459, 13.411], [8.994, 4.286, 13.414], [0.89, 8.482, 12.984], [5.485, 7.384, 16.173]]}, "notes_on_the_results": {"known_limit": "Where our DFT code holds a lanthanide's 4f shell in the core, it uses pslibrary's PAW files with an added f projector. That projector was set by agreement with VASP, so a repeat in VASP isn't wholly independent. "}, "run_times": ["melt and quench of 2 cells with the learned potential PET-MAD, 64 runs (162 atoms): 2,083 to 5,245 s each on 4 vCPUs (AMD EPYC, Intel Xeon).", "r²SCAN relaxation in our DFT code, 128 runs (162 atoms): 116 to 1,040 s each on 16 vCPUs (AMD EPYC, Intel Xeon).", "HSE06 single point in our DFT code, 4 runs (162 atoms): 441 to 1,067 s each on 16 vCPUs (AMD EPYC, Intel Xeon)."]}